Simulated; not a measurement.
{"formula": "Mn2CoAl", "space_group": "F-43m", "property": "relaxed structure and formation energy", "method": {"name": "r²SCAN", "program": "dft", "known_error": "On magnetic metals in our tests, it missed measured formation enthalpies by 0.08 eV per atom and volumes by 2% on average."}, "notes": ["A learned potential took the relaxation's first steps, and DFT finished it. No distortion of lower symmetry was looked for, except any that an order of spins or orbitals brings, so the crystal may be unstable against one.", "The hull is built from a list of measured and predicted phases of these elements, in the same method. Most of those were relaxed by a learned potential and then loosely by DFT, which in a few left the potential's cell as it was.", "In our tests the cohesive energies of 22 transition metals missed by 0.4 eV per atom on average, and a compound carries its elements' errors in proportion.", "A label such as Mn1 counts that element's sites, in the structure's order.", "The formation energy is relative to antiferromagnetic δ-Mn (lower in r²SCAN than its usual form), ferromagnetic fcc Co (lower in r²SCAN than its usual form) and fcc Al.", "A real form can lie above another if it is made at high pressure or temperature. DFT can also misrank two forms, as r²SCAN puts rutile above anatase, and hcp Co above bcc.", "r²SCAN puts the magnetic metals Cr, Fe and Co too low in energy beside many of their compounds, so one that has been made can seem unstable, most of all where that element is among its competing phases. In our tests, the formation energies of CoSb, Co₂P, Zr₂Co, HfCo₂, FeGe, FeSi and Cr₃Si lay about 0.1 to 0.2 eV per atom above measured ones, but those of Pt's alloys with Cr or Fe (CrPt₃, FePt, FePt₃ and Fe₃Pt) lay about as far below.", "r²SCAN can give a metal moments that are too large, or that the real one lacks, and can choose the wrong order.", "r²SCAN's large moments on Mn made several metals' volumes over 5% too large in our tests."], "caution": "Some of these results are doubtful; see the notes after them.", "values": {"formation_energy_eV_per_atom": -0.289, "energy_above_hull_meV_per_atom": 29, "cohesive_energy_eV_per_atom": 3.98, "band_gap_eV": 0.0, "states_at_fermi_level_per_eV_per_atom": 0.22, "unenhanced_sommerfeld_coefficient_mJ_per_K2_per_mol_of_atoms": 0.53, "density_g_per_cm3": 6.54, "volume_Å3_per_atom": 12.43, "magnetic_order": "ferrimagnetic", "kind_of_order_is_decided_in_this_method": true, "net_moment_μB_per_formula_unit": 1.98, "dimensions_of_bonding": 3, "is_polar": false, "nearest_neighbours_Å": {"Mn–Al": 2.53, "Mn–Co": 2.53, "Mn–Mn": 2.53}, "neighbours": {"Mn1": "4 Mn at 2.53 Å, 4 Al at 2.53 Å and 6 Co at 2.92 Å", "Mn2": "4 Co at 2.53 Å, 4 Mn at 2.53 Å and 6 Al at 2.92 Å", "Co": "10 Mn (4 at 2.53 and 6 at 2.92 Å) and 4 Al at 2.53 Å", "Al": "10 Mn (4 at 2.53 and 6 at 2.92 Å) and 4 Co at 2.53 Å"}, "lowest_mixture_of_other_formulas": [{"formula": "Mn2Co", "space_group": "I4/mmm", "share_of_atoms": 0.5, "formation_energy_eV_per_atom": -0.227, "structure_is_from": "our own calculations"}, {"formula": "MnAl", "space_group": "P4/mmm", "share_of_atoms": 0.333, "formation_energy_eV_per_atom": -0.324, "structure_is_from": "the Materials Project"}, {"formula": "CoAl", "space_group": "Pm-3m", "share_of_atoms": 0.167, "formation_energy_eV_per_atom": -0.537, "structure_is_from": "the Materials Project"}], "energy_above_that_mixture_meV_per_atom": 23}, "measured": ["The measured net moment is 1.93 μB per formula unit, on a polycrystal (quoted by Kumar and Gupta, arXiv:2504.17742, 2025).", "The measured Curie temperature is 720 K, on a polycrystal (quoted by Kumar and Gupta, arXiv:2504.17742, 2025).", "A measured moment includes the orbital part, which a calculation without spin–orbit coupling leaves out.", "Measured: net moment 0.482 μB/atom (on a polycrystal).", "Measured: saturation moment per atom 0.4875 μB (polycrystal, 5 K, SQUID).", "Measured: saturation moment per atom 0.4825 μB (polycrystal, spontaneous magnetisation from isotherms at 2 K up to 10 T)."], "structure": {"cell": {"a": 5.837}, "sites": [["Mn", "4a", 0, 0, 0], ["Mn", "4c", 0.25, 0.25, 0.25], ["Co", "4b", 0.5, 0.5, 0.5], ["Al", "4d", 0.75, 0.75, 0.75]], "relaxed_in": "r²SCAN", "before_relaxation": {"source": "a calculated one from the Materials Project", "space_group": "F-43m", "cell": {"a": 5.742}, "sites": [["Mn", "4a", 0, 0, 0], ["Mn", "4c", 0.25, 0.25, 0.25], ["Co", "4b", 0.5, 0.5, 0.5], ["Al", "4d", 0.75, 0.75, 0.75]]}}, "notes_on_the_results": {"notes": ["The states at the Fermi level are averaged over about 0.1 eV. Its bands overlap so little that this average may be what gives it most of them, so they and the Sommerfeld coefficient are only rough.", "The crystal lies 29 meV per atom above another structure of this formula, one from our own calculations in space group Fm-3m. That structure has a formation energy of −0.318 eV per atom and 12.9 Å³ per atom, and is listed with 4 atoms in its primitive cell. On its own mesh of k-points, that structure's gap is zero in r²SCAN.", "The relaxed crystal is itself among the listed phases, one from the Materials Project, and the Materials Project or the COD lists a sample in its space group.", "It has no gap, as the valence and conduction bands overlap, by at least 0.15 eV."]}, "run_times": {"relaxation_and_ground_state": ["r²SCAN single point, 10 runs (spin-polarised): from 11 s (4 atoms, 6×6×6 k-mesh) to 3.9 min (8 atoms, 512 k-points, light settings) on 4 vCPUs (Intel Xeon), summing to 13 min.", "r²SCAN relaxation, 2 runs (4 atoms, 9×9×9 k-mesh, spin-polarised): 52 s (5 steps) and 57 s (8 steps) on 4 vCPUs (Intel Xeon).", "r²SCAN relaxation, 3 runs (spin-polarised): from 25 s (4 atoms, 16×16×16 k-mesh, 2 steps) to 3.1 min (8 atoms, 392 k-points, 7 steps) on 16 vCPUs, summing to 4.2 min.", "r²SCAN single point with band energies, 3 runs (4 atoms, 16×16×16 k-mesh, spin-polarised): from 22 s (bands at 1 k-point) to 62 s (bands at 145 k-points) on 4 vCPUs (AMD EPYC), summing to 1.8 min.", "r²SCAN single point with band energies (4 atoms, 16×16×16 k-mesh, bands at 468 k-points, spin-polarised): 18 s on 16 vCPUs (AMD EPYC).", "Together these used 2.3 vCPU-hours."]}}